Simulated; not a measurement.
{"fragment": "Al(CH3CH(CH2)CH3)Cl2", "formula": "AlC4H9Cl2", "abbreviations": {"CH3CH(CH2)CH3": "isobutyl, C4H9"}, "face": "η₂-CuAl(001)", "about": "Part of a network of reactions for the thermal atomic layer deposition of CuAl on itself. The slab was cut from the crystal at rev-vdW-DF2's lattice (a = 12.064, b = 4.085, c = 6.914 Å), and is 11.3 Å thick, with its lowest 70% of atoms held and Al and Cu outermost. That cell is monoclinic, with β = 124.9°. In rev-vdW-DF2 it had the lowest surface energy of 43 endings of 6 low-index faces that aren't polar, each in its smallest cell, at chemical potentials midway between those of the film's equilibria with its two neighbouring solids. In rev-vdW-DF2's tests of this slab with Cl, CO and an adatom, a finer k-mesh than the energies' moved an energy of adsorption by up to 0.02 eV (1.6%), a wider cell (where the site was the same) by 0.01 eV (1.1%), and more held layers by 0.05 eV (3.6%), where the percentages are of those energies' mean size. The film is taken to be this form of the crystal, though it may grow in another, or be amorphous.", "method": "Plane-wave PAW DFT. rev-vdW-DF2 made the structures and vibrations, from starts that learned potentials proposed, and r²SCAN+rVV10, optB88-vdW and RPBE are single points on those structures. optB88-vdW is close kin to rev-vdW-DF2, so their agreement shows little, and RPBE has no dispersion, so it binds large fragments too weakly. A star marks what is adsorbed. Each fragment is alone in its cell on a clean face, where a film that grows is crowded and rough. Energies are electronic, with no zero-point energy unless they say so. The slab is Al60Cu55, with its lowest 80 atoms held, in a cell of 1.23 nm² by 30 Å, with a dipole correction. Its k-mesh is 2×2 shifted for structures and 3×3 shifted for energies, which are extrapolated from a Gaussian smearing of 0.2 eV. Each energy had a search for lower electronic states. rev-vdW-DF2's also tested for a magnet, and the other methods have spin only where it found one. Free molecules and solids were relaxed in rev-vdW-DF2 too, in cells and meshes of their own, and each method has one cutoff for them and the slab. Atoms count as bonded within 1.22 times the sum of their covalent radii plus 0.1 Å, and hollows of different stacking aren't told apart. Wavenumbers are with the slab held still, so by the reduced mass the stretch of a bond to one of its atoms is too low, by up to about half where that atom is much the lighter.", "search": "The learned potential PET-MAD relaxed 112 starts, which were made by docking it at random sites. It then tried 96 changes to the lowest. Another learned potential relaxed 144 more starts. DFT relaxed 5 of the proposed structures.", "known_errors": ["Against 9 binding energies of H, O and small molecules on Ru, Rh and Ir, derived from measurements, the mean absolute error was 0.33 eV (29% of the mean size) in rev-vdW-DF2, 0.49 (43%) in r²SCAN+rVV10, 0.33 (29%) in optB88-vdW and 0.29 (25%) in RPBE. In rev-vdW-DF2, all of them were too strong. RPBE's error is mostly that of NH₃ and two alkanes, which it binds too weakly or not at all. In rev-vdW-DF2, 7 differences between them of over 0.2 eV (0.61 on average) were 25% off, and 100% had the right sign. So rev-vdW-DF2 missed our pass mark (0.2 eV and 25%, with differences under 50% off and 85% right in sign). Trends between faces are barely tested. No measured case had a halogen, a precursor or a large ligand, or was on Mo or a compound.", "In all 26 whole reactions that were checked against tabulated enthalpies (of metal halides, carbonyls and RuO₄), all four methods put the way from the gaseous precursor to the film too far uphill, by a mean 1.6 to 1.9 eV a molecule (47% to 57% of the mean size). Their spread doesn't show this error, and how it's shared among the steps is unknown.", "A random 75 early fragments were searched again, about three times as hard and from another seed. In rev-vdW-DF2 that found a state over 0.1 eV lower (3% of a mean formation energy) in 6 of them, by at most 0.8 eV. The larger ones among them had had about 50 to 65 starts on PET-MAD, where later ones have 112."], "first_starts_that_became_something_else_on_PET-MAD": {"Al(CH3CH(CH2)CH3)Cl* + Cl*": 4}, "adsorption_energy_eV": {"reaction": "Al(CH3CH(CH2)CH3)Cl2(g) → Al(CH3CH(CH2)CH3)Cl2*", "rev-vdW-DF2": -2.23, "r²SCAN+rVV10": -2.4, "optB88-vdW": -2.33, "RPBE": -1.12, "range": "1.28 eV, 63% of their mean size (0.17 eV without RPBE)", "signs": "agree"}, "formation_energy_eV": {"reaction": "Al(solid) + 4 CH4(g) + 2 HCl(g) → Al(CH3CH(CH2)CH3)Cl2* + 4.5 H2(g)", "rev-vdW-DF2": -1.84, "r²SCAN+rVV10": -1.76, "optB88-vdW": -2.2, "RPBE": -0.07, "range": "2.13 eV, 145% of their mean size (0.44 eV without RPBE)", "signs": "agree"}, "desorption": {"about": "Whole, by detailed balance with an ideal gas, assuming that every collision sticks with no barrier, on 15 sites a nm². It may react sooner. The adsorbate's atoms vibrate harmonically on a rigid slab, with imaginary modes and those under 50 cm⁻¹ raised to that, which understates the entropy of what is loosely bound.", "°C": [200, 300, 400], "rev-vdW-DF2_zero_point_change_on_adsorbing_eV": -0.0, "free_energy_of_adsorption_at_10_Pa_eV": {"rev-vdW-DF2": [-0.82, -0.54, -0.26], "r²SCAN+rVV10": [-1.0, -0.71, -0.43], "optB88-vdW": [-0.93, -0.65, -0.37], "RPBE": [0.28, 0.56, 0.84]}, "log10_rate_constant_per_s": {"rev-vdW-DF2": [-5.0, -1.0, 1.8], "r²SCAN+rVV10": [-6.8, -2.5, 0.5], "optB88-vdW": [-6.1, -1.9, 1.0], "RPBE": [6.8, 8.7, 10.0], "range": [13.6, 11.2, 9.5], "range_without_RPBE": [1.8, 1.5, 1.3]}}, "in_rev-vdW-DF2": {"bonded": "Al to 2 Al and 1 Cu; Cl to 1 Al (×2)", "bonds_to_the_slab_Å": {"Al1–Cu(s)": [2.37], "Al1–Al(s)": [3.03, 3.05], "Cl15–Al(s)": [2.38], "Cl16–Al(s)": [2.38]}, "own_bonds_Å": {"Al1–C2": 1.97, "C2–C5": 1.54, "C5–C7": 1.53, "C5–C11": 1.53, "Al1–Cl15": 2.35, "Al1–Cl16": 2.35}, "bader_charge_e": -0.42, "bader_charges_e": {"Al1": 2.07, "C2": -0.67, "C5": 0.08, "C7": 0.03, "C11": 0.01, "Cl15": -0.88, "Cl16": -0.88}, "work_function_eV": {"clean": 4.09, "with_it": 4.17}, "d_band_centre_of_the_bonded_atoms_when_clean_eV": -3.45, "largest_move_of_a_slab_atom_Å": 0.18, "wavenumbers_cm-1": "42 50 60 63 64 84 118 141 163 176 178 202 238 268 307 314 345 377 416 634 652 798 889 928 936 991 1043 1141 1151 1181 1298 1305 1344 1364 1386 1422 1434 1445 1449 2830 2883 2901 2925 2944 2953 2985 2990 3000", "structure_Å": "Al1 0.00 0.00 2.23; C2 -0.54 -1.19 3.71; H3 -0.73 -0.61 4.64; H4 0.35 -1.82 3.92; C5 -1.75 -2.08 3.39; H6 -1.59 -2.55 2.40; C7 -1.91 -3.21 4.41; H8 -1.01 -3.84 4.45; H9 -2.77 -3.86 4.16; H10 -2.08 -2.81 5.42; C11 -3.04 -1.26 3.30; H12 -2.96 -0.44 2.56; H13 -3.26 -0.77 4.27; H14 -3.90 -1.88 3.03; Cl15 -0.80 2.19 2.48; Cl16 2.29 0.45 2.45; Cu(s) -0.27 -0.43 -0.08; Al(s) -1.28 1.85 0.17; Al(s) 2.21 -0.20 0.16"}, "run_times": ["a search for a fragment's poses with the learned potential PET-MAD (131 atoms): 1,134 s on 16 vCPUs (AMD EPYC).", "relaxations with a learned potential, and not DFT (131 atoms): 40 s on one shared H100.", "rev-vdW-DF2 relaxation of a slab, 6 runs (115 to 131 atoms): 109 to 649 s each on 16 vCPUs (AMD EPYC, Intel Xeon).", "rev-vdW-DF2 single point on a slab, with a search for lower electronic states, 3 runs (115 to 131 atoms): 36 to 521 s each on 16 vCPUs (AMD EPYC).", "r²SCAN+rVV10 single point on a slab, with a search for lower electronic states, 2 runs (115 to 131 atoms): 228 to 1,298 s each on 16 vCPUs (AMD EPYC, Intel Xeon).", "optB88-vdW single point on a slab, with a search for lower electronic states, 2 runs (115 to 131 atoms): 135 to 217 s each on 16 vCPUs (Intel Xeon).", "RPBE single point on a slab, with a search for lower electronic states, 2 runs (115 to 131 atoms): 63 to 85 s each on 16 vCPUs (AMD EPYC).", "rev-vdW-DF2 force constants of an adsorbate by finite differences in the DFT code, 3 runs (131 atoms): 701 to 1,229 s each on 16 vCPUs (AMD EPYC)."]}